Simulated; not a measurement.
{"material": "amorphous Be₀.₆Mg₀.₄O₀.₇₃N₀.₁₈ on monolayer MoS₂", "family": "amorphous insulators on monolayer channels", "design": {"channel": "MoS2", "host": "Be", "guest": "Mg", "share": 0.4, "nitrogen": 0.2}, "what": "one cell of amorphous Be₀.₆Mg₀.₄O₀.₇₃N₀.₁₈", "formula": "Be46Mg31N14O56", "method": "Quenched from the melt with the learned potential PET-MAD, which also gave the vibrations, and relaxed with its cell in r²SCAN (our DFT code). The gap with vibrations is from one snapshot, so its difference from the gap at rest is noisy. A gap is at Γ. It passes over one filled level for every 20 anions, and up to as many empty ones that are spread over fewer than ten atoms. The optical permittivity is from r²SCAN in VASP.", "check_against_measurements": {"summary": "This method failed its check, against 20 barriers for holes by photoemission on MoS₂ and WS₂ of one or more layers. A change of insulator was 1.31 eV off (root mean square), where 0.5 was allowed and predicting no change gives 1.28. The values were 1.0 eV off, and the worst, one each of TiO₂ and ZnO, 2.5 eV. Three changes of channel on silica were 0.95 eV off, against 0.57. Six conduction edges by internal photoemission were from 0.4 eV too low to 1.4 eV too high. These figures are from before hydrogen was tethered to the anions in the melt. The channel's gap, which the barrier for electrons subtracts, is unchecked, as are the density, the permittivity and the bonds.", "properties": {}}, "caveats": ["By our own rule, a cell is partly crystallised if its cations' strongest Bragg peak is over half a perfect crystal's. Glassy ones have 0.15 to 0.4 of it, and some lie between.", "The hybrid's gaps of these glasses can miss those of real films by about 2 eV either way. Silica's is 9.9 eV against a measured 8.9 (Afanas'ev and Stesmans, 2000)."], "quench_ps": 14.1, "partly_crystallised": false, "density_g_cm3": 2.56, "optical_permittivity_zz": 3.043, "gap_ev": {"r2scan": 3.387, "hse06": 4.228, "dielectric_dependent_pbe0": 5.61, "dielectric_dependent_pbe0_with_vibrations": 5.28}, "cations": {"Be": {"anions_around": 3.283, "median_bond_angstrom": 1.616}, "Mg": {"anions_around": 4.645, "median_bond_angstrom": 2.05}}, "largest_force_left_ev_angstrom": 0.05, "structure_from_learned_potential": {"lattice_angstrom": [[11.37, 0.0, 0.0], [0.0, 11.37, 0.0], [0.0, 0.0, 11.37]], "sites_fractional": [["N", 0.7638, 0.8568, 0.0052], ["O", 0.8214, 0.1588, 0.7624], ["Be", 0.7456, 0.9957, 0.0358], ["O", 0.9324, 0.0238, 0.9435], ["Mg", 0.8098, 0.6955, 0.9322], ["O", 0.3737, 0.6627, 0.7015], ["O", 0.2256, 0.2102, 0.5111], ["O", 0.9189, 0.6379, 0.3653], ["Be", 0.7309, 0.1254, 0.2651], ["O", 0.2648, 0.6806, 0.1196], ["Mg", 0.2528, 0.9865, 0.6883], ["Be", 0.3383, 0.9081, 0.9125], ["O", 0.7499, 0.3758, 0.8003], ["Be", 0.2668, 0.568, 0.193], ["O", 0.9646, 0.7843, 0.8947], ["Be", 0.8331, 0.3889, 0.9235], ["Be", 0.3855, 0.9607, 0.1445], ["O", 0.766, 0.0237, 0.1699], ["O", 0.3254, 0.5191, 0.9467], ["O", 0.5234, 0.4233, 0.7009], ["Be", 0.0041, 0.5633, 0.6058], ["Mg", 0.0923, 0.2954, 0.9846], ["Be", 0.6034, 0.3743, 0.25], ["Be", 0.3849, 0.1578, 0.1796], ["O", 0.2719, 0.4452, 0.6769], ["Mg", 0.8156, 0.353, 0.2059], ["O", 0.6046, 0.881, 0.7996], ["Be", 0.9593, 0.5222, 0.0504], ["Mg", 0.0351, 0.5323, 0.8407], ["N", 0.9904, 0.246, 0.5586], ["N", 0.4713, 0.2348, 0.5396], ["Be", 0.0637, 0.1986, 0.2786], ["Be", 0.8453, 0.762, 0.3416], ["N", 0.6683, 0.6328, 0.8242], ["Mg", 0.3608, 0.381, 0.0565], ["Mg", 0.4398, 0.178, 0.8593], ["O", 0.4125, 0.8837, 0.0259], ["Be", 0.7643, 0.4156, 0.5138], ["Be", 0.2449, 0.8058, 0.1489], ["Be", 0.7301, 0.2566, 0.725], ["O", 0.9521, 0.9259, 0.6823], ["O", 0.959, 0.4757, 0.6992], ["O", 0.7345, 0.532, 0.5749], ["Mg", 0.3889, 0.5079, 0.7885], ["N", 0.6565, 0.2437, 0.2425], ["Be", 0.5526, 0.9444, 0.2748], ["O", 0.7065, 0.7339, 0.3808], ["Be", 0.5126, 0.5452, 0.3815], ["Mg", 0.587, 0.5768, 0.6461], ["O", 0.1314, 0.1131, 0.7172], ["Be", 0.6316, 0.7522, 0.7704], ["Mg", 0.7216, 0.9466, 0.4556], ["Be", 0.1129, 0.1883, 0.5907], ["Be", 0.1908, 0.5539, 0.6496], ["Be", 0.2207, 0.141, 0.8286], ["O", 0.3013, 0.2478, 0.7926], ["O", 0.6789, 0.0886, 0.9645], ["O", 0.675, 0.0019, 0.6212], ["O", 0.0779, 0.5838, 0.0053], ["O", 0.8761, 0.8055, 0.215], ["O", 0.1787, 0.3984, 0.097], ["N", 0.9471, 0.4831, 0.1846], ["N", 0.0898, 0.3218, 0.33], ["O", 0.1587, 0.5579, 0.2782], ["Mg", 0.7918, 0.687, 0.5261], ["O", 0.5211, 0.4129, 0.3552], ["O", 0.5303, 0.6398, 0.2841], ["Be", 0.9221, 0.9084, 0.5621], ["Be", 0.9891, 0.3313, 0.4389], ["Mg", 0.52, 0.2328, 0.368], ["Be", 0.7674, 0.8613, 0.152], ["Be", 0.2321, 0.3588, 0.7747], ["Be", 0.2541, 0.7306, 0.7516], ["Mg", 0.0291, 0.7794, 0.7278], ["Mg", 0.5816, 0.1568, 0.0934], ["O", 0.1624, 0.8294, 0.4064], ["N", 0.5434, 0.9445, 0.418], ["O", 0.7852, 0.0887, 0.383], ["O", 0.6245, 0.8416, 0.1977], ["Be", 0.6493, 0.4043, 0.0384], ["O", 0.635, 0.7582, 0.62], ["Mg", 0.9447, 0.3076, 0.7219], ["Be", 0.1831, 0.5153, 0.4102], ["O", 0.2818, 0.0615, 0.1445], ["O", 0.3269, 0.0251, 0.841], ["N", 0.1256, 0.5737, 0.5257], ["Be", 0.2874, 0.1374, 0.0306], ["Be", 0.1894, 0.489, 0.9822], ["O", 0.5896, 0.2205, 0.765], ["Be", 0.514, 0.5655, 0.1616], ["Be", 0.8915, 0.8913, 0.9441], ["N", 0.035, 0.0796, 0.2277], ["O", 0.4928, 0.0393, 0.1963], ["Mg", 0.3892, 0.4004, 0.5534], ["Mg", 0.1723, 0.9745, 0.2609], ["O", 0.1939, 0.83, 0.6564], ["O", 0.3832, 0.4914, 0.1919], ["N", 0.8536, 0.3897, 0.4023], ["O", 0.1453, 0.6373, 0.7571], ["Mg", 0.3686, 0.6841, 0.9879], ["Be", 0.4172, 0.9248, 0.4817], ["O", 0.7083, 0.2969, 0.5863], ["O", 0.4779, 0.5853, 0.5085], ["Be", 0.9037, 0.5033, 0.328], ["O", 0.32, 0.8689, 0.246], ["O", 0.3659, 0.0241, 0.5624], ["Be", 0.5646, 0.2917, 0.633], ["Be", 0.2302, 0.8124, 0.5287], ["O", 0.1316, 0.8651, 0.1053], ["N", 0.4128, 0.2095, 0.0357], ["Be", 0.6065, 0.3785, 0.8115], ["Mg", 0.5474, 0.7601, 0.4564], ["Mg", 0.8285, 0.1801, 0.9442], ["Mg", 0.0325, 0.7217, 0.4661], ["Be", 0.3484, 0.1638, 0.5405], ["N", 0.3653, 0.7896, 0.4848], ["Mg", 0.9696, 0.0632, 0.77], ["O", 0.5704, 0.4382, 0.9314], ["Be", 0.2099, 0.3024, 0.4068], ["Be", 0.3877, 0.6744, 0.5678], ["O", 0.7617, 0.3294, 0.0313], ["Mg", 0.5807, 0.8254, 0.0201], ["Be", 0.3798, 0.3929, 0.3], ["Be", 0.0929, 0.4266, 0.2186], ["Be", 0.5921, 0.5771, 0.9307], ["Mg", 0.9045, 0.9813, 0.2934], ["Mg", 0.6794, 0.0505, 0.7939], ["O", 0.8733, 0.5274, 0.939], ["O", 0.1671, 0.1435, 0.9622], ["O", 0.9357, 0.6829, 0.6181], ["O", 0.3744, 0.2544, 0.2759], ["Mg", 0.5389, 0.0743, 0.5548], ["Mg", 0.069, 0.028, 0.0582], ["Mg", 0.0146, 0.656, 0.2152], ["N", 0.8859, 0.8632, 0.4442], ["O", 0.2902, 0.4205, 0.4104], ["Be", 0.2931, 0.8074, 0.3625], ["O", 0.9434, 0.301, 0.9048], ["Be", 0.6308, 0.7276, 0.27], ["Mg", 0.1203, 0.7489, 0.9727], ["O", 0.6183, 0.4662, 0.1538], ["O", 0.2699, 0.7908, 0.8798], ["Be", 0.6314, 0.8866, 0.6667], ["Mg", 0.8285, 0.2122, 0.4897], ["O", 0.5334, 0.6488, 0.034], ["O", 0.1478, 0.4064, 0.868], ["Mg", 0.8002, 0.53, 0.738]]}, "structure_after_r2scan": {"lattice_angstrom": [[11.455, 0.192, 0.364], [0.192, 11.349, -0.032], [0.364, -0.032, 11.291]], "sites_fractional": [["N", 0.7645, 0.8574, 0.0003], ["O", 0.819, 0.1529, 0.7602], ["Be", 0.7443, 0.9943, 0.0386], ["O", 0.9366, 0.0211, 0.9388], ["Mg", 0.812, 0.6948, 0.9302], ["O", 0.3737, 0.6683, 0.7013], ["O", 0.2331, 0.2126, 0.5079], ["O", 0.9197, 0.6291, 0.364], ["Be", 0.7267, 0.1213, 0.2666], ["O", 0.2617, 0.6844, 0.1245], ["Mg", 0.2575, 0.9839, 0.6935], ["Be", 0.3384, 0.9108, 0.9143], ["O", 0.757, 0.3744, 0.7976], ["Be", 0.267, 0.5712, 0.1953], ["O", 0.9681, 0.7813, 0.891], ["Be", 0.8398, 0.3861, 0.9211], ["Be", 0.3833, 0.965, 0.1487], ["O", 0.7632, 0.0156, 0.1736], ["O", 0.3232, 0.5245, 0.9447], ["O", 0.5268, 0.4277, 0.7097], ["Be", 0.0055, 0.5688, 0.6065], ["Mg", 0.0899, 0.3004, 0.9833], ["Be", 0.6038, 0.3753, 0.2501], ["Be", 0.3774, 0.1636, 0.1839], ["O", 0.2728, 0.449, 0.6742], ["Mg", 0.8189, 0.3437, 0.2073], ["O", 0.6001, 0.8777, 0.8107], ["Be", 0.9565, 0.5184, 0.0529], ["Mg", 0.0337, 0.5418, 0.8434], ["N", 0.9925, 0.2347, 0.5579], ["N", 0.4728, 0.2385, 0.5473], ["Be", 0.0622, 0.1986, 0.2776], ["Be", 0.843, 0.7528, 0.3342], ["N", 0.6736, 0.6316, 0.827], ["Mg", 0.3626, 0.3868, 0.0503], ["Mg", 0.4368, 0.1814, 0.8597], ["O", 0.4082, 0.8855, 0.0268], ["Be", 0.7648, 0.4083, 0.5144], ["Be", 0.2467, 0.8134, 0.1459], ["Be", 0.7317, 0.2539, 0.7245], ["O", 0.9493, 0.9267, 0.6724], ["O", 0.9663, 0.4792, 0.7012], ["O", 0.7364, 0.5288, 0.5732], ["Mg", 0.3815, 0.5134, 0.7821], ["N", 0.6534, 0.2417, 0.2406], ["Be", 0.5551, 0.9429, 0.2715], ["O", 0.7053, 0.7228, 0.3744], ["Be", 0.5106, 0.5476, 0.3807], ["Mg", 0.5859, 0.5783, 0.6466], ["O", 0.1377, 0.1145, 0.7191], ["Be", 0.6346, 0.7499, 0.7731], ["Mg", 0.718, 0.9437, 0.4575], ["Be", 0.1196, 0.1872, 0.5869], ["Be", 0.1893, 0.5579, 0.6497], ["Be", 0.2227, 0.1432, 0.8309], ["O", 0.3002, 0.2508, 0.793], ["O", 0.6818, 0.0886, 0.9684], ["O", 0.6653, 0.9985, 0.6264], ["O", 0.0723, 0.5918, 0.0167], ["O", 0.8758, 0.7943, 0.2051], ["O", 0.1823, 0.3979, 0.0928], ["N", 0.95, 0.4684, 0.1836], ["N", 0.1025, 0.3164, 0.3282], ["O", 0.1553, 0.5535, 0.2785], ["Mg", 0.7933, 0.6814, 0.5196], ["O", 0.5139, 0.4138, 0.3551], ["O", 0.5263, 0.6417, 0.2845], ["Be", 0.9134, 0.8994, 0.557], ["Be", 0.9959, 0.3211, 0.4378], ["Mg", 0.5158, 0.2323, 0.369], ["Be", 0.7669, 0.8539, 0.1473], ["Be", 0.2312, 0.3631, 0.7733], ["Be", 0.2531, 0.7356, 0.7544], ["Mg", 0.0277, 0.7811, 0.7217], ["Mg", 0.5767, 0.1588, 0.0945], ["O", 0.1592, 0.8341, 0.4125], ["N", 0.5457, 0.944, 0.4164], ["O", 0.7775, 0.0869, 0.3855], ["O", 0.6247, 0.835, 0.1941], ["Be", 0.6563, 0.4035, 0.0418], ["O", 0.6291, 0.7582, 0.6231], ["Mg", 0.9452, 0.3112, 0.7173], ["Be", 0.1827, 0.516, 0.4108], ["O", 0.2796, 0.0709, 0.1551], ["O", 0.3303, 0.0271, 0.8412], ["N", 0.1286, 0.5831, 0.5278], ["Be", 0.2835, 0.1437, 0.0387], ["Be", 0.1879, 0.4923, 0.9835], ["O", 0.5911, 0.2253, 0.7721], ["Be", 0.5138, 0.5684, 0.1612], ["Be", 0.8935, 0.8908, 0.9394], ["N", 0.0242, 0.0826, 0.2292], ["O", 0.4907, 0.0373, 0.1957], ["Mg", 0.3899, 0.4038, 0.5446], ["Mg", 0.1651, 0.9793, 0.2615], ["O", 0.1922, 0.8343, 0.6633], ["O", 0.385, 0.4929, 0.1891], ["N", 0.8589, 0.3777, 0.4025], ["O", 0.1468, 0.6423, 0.7609], ["Mg", 0.369, 0.6868, 0.9878], ["Be", 0.4162, 0.9283, 0.4799], ["O", 0.7089, 0.2944, 0.5876], ["O", 0.4807, 0.5866, 0.5104], ["Be", 0.9068, 0.4918, 0.3272], ["O", 0.3156, 0.8742, 0.2451], ["O", 0.3688, 0.0285, 0.5669], ["Be", 0.5652, 0.2938, 0.6383], ["Be", 0.2244, 0.8131, 0.532], ["O", 0.1359, 0.8757, 0.1023], ["N", 0.4097, 0.2121, 0.0394], ["Be", 0.6094, 0.3788, 0.8158], ["Mg", 0.5478, 0.7604, 0.4563], ["Mg", 0.8299, 0.1769, 0.9399], ["Mg", 0.0312, 0.7202, 0.4555], ["Be", 0.3501, 0.169, 0.5503], ["N", 0.3626, 0.7936, 0.4826], ["Mg", 0.9729, 0.0659, 0.7565], ["O", 0.5758, 0.4361, 0.9406], ["Be", 0.2311, 0.2934, 0.3891], ["Be", 0.3871, 0.6796, 0.5669], ["O", 0.7684, 0.3269, 0.0308], ["Mg", 0.5807, 0.8278, 0.0156], ["Be", 0.3807, 0.3997, 0.2995], ["Be", 0.0989, 0.4188, 0.2177], ["Be", 0.5944, 0.5745, 0.9339], ["Mg", 0.8984, 0.9751, 0.2885], ["Mg", 0.6824, 0.0483, 0.797], ["O", 0.8772, 0.5242, 0.9433], ["O", 0.1689, 0.1469, 0.9685], ["O", 0.9276, 0.6846, 0.6209], ["O", 0.3649, 0.256, 0.2887], ["Mg", 0.5378, 0.074, 0.5543], ["Mg", 0.063, 0.0319, 0.0554], ["Mg", 0.0171, 0.6415, 0.2051], ["N", 0.8781, 0.8539, 0.439], ["O", 0.2903, 0.4265, 0.4098], ["Be", 0.2914, 0.8137, 0.3631], ["O", 0.9492, 0.2932, 0.8956], ["Be", 0.6311, 0.7213, 0.2663], ["Mg", 0.1183, 0.7549, 0.9728], ["O", 0.6243, 0.4702, 0.1572], ["O", 0.2713, 0.7954, 0.882], ["Be", 0.6189, 0.886, 0.6747], ["Mg", 0.8344, 0.2046, 0.4891], ["O", 0.5298, 0.6498, 0.036], ["O", 0.1461, 0.416, 0.8706], ["Mg", 0.8016, 0.5298, 0.7314]]}, "run_times": ["r²SCAN and HSE06 on the channel in our DFT code, 2 runs (3 to 12 atoms): 8 to 30 s each on 16 vCPUs (AMD EPYC, Intel Xeon).", "melt, quench and vibrations of the glass with PET-MAD, 6 runs (147 atoms): 3,149 to 3,360 s each on 4 vCPUs (AMD EPYC).", "r²SCAN relaxation of the glass in our DFT code, 6 runs (147 atoms): 102 to 812 s each on 16 vCPUs (AMD EPYC, Intel Xeon).", "levels of the glass in our DFT code, once with HSE06 and twice with dielectric-dependent PBE0, 6 runs (147 atoms): 258 to 689 s each on 16 vCPUs (AMD EPYC, Intel Xeon).", "melt and quench of the film with PET-MAD, 16 runs (174 atoms): 2,611 to 4,003 s each on 4 vCPUs (AMD EPYC).", "relaxation of the sheet on the film with PET-MAD and D3, 16 runs (210 atoms): 623 to 987 s each on 4 vCPUs (AMD EPYC).", "r²SCAN+rVV10 relaxation of the stack in our DFT code, 16 runs (210 atoms): 82 to 425 s each on 16 vCPUs (AMD EPYC, Intel Xeon)."]}